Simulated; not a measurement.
{"formula": "RbLiZrTe3", "space_group": "P2_1/m", "property": "spin–orbit splittings at the band edges", "method": {"name": "r²SCAN with spin–orbit coupling", "program": "dft", "known_error": "In our tests on 11 semiconductors with no atom heavier than tellurium, r²SCAN's split-off energies were typically 5% under the measured ones (in Carrier and Wei, arXiv:cond-mat/0403409), while its gaps are usually too narrow, and its spin splittings have had only one test against measurement (Sakano et al., arXiv:1205.3005)."}, "notes": ["The bands, and so the gap, were made self-consistent with spin–orbit coupling, with no atom moved.", "The crystal has an inversion, which with time reversal keeps every level twofold, so no band's spins are split.", "Coordinates of k are in the reciprocal axes of the conventional cell.", "The remaining notes are on the crystal's structure and ground state.", "Without spin–orbit coupling, a narrow gap in r²SCAN+rVV10 of a compound of Sb, Te, Hg or Tl can be too wide as well as too narrow.", "With spin–orbit coupling a gap in r²SCAN+rVV10 is usually too narrow, so it needn't be nearer the real one than the gap without."], "caution": "Some of these results are doubtful; see the notes after them.", "structure": {"cell": {"a": 9.44, "b": 4.264, "c": 10.394, "beta": 109.81}, "sites": [["Rb", "2e", 0.2247, 0.25, 0.2653], ["Li", "2e", 0.0767, 0.25, 0.6026], ["Zr", "2e", 0.684, 0.25, 0.1568], ["Te", "2e", 0.118, 0.25, 0.8752], ["Te", "2e", 0.5365, 0.25, 0.8537], ["Te", "2e", 0.7694, 0.25, 0.4451]], "relaxed_in": "r²SCAN+rVV10", "starting_structure": "a calculated one from the Alexandria database"}, "values": {"r²SCAN_gap_without_the_coupling_eV": 0.65, "r²SCAN_gap_with_the_coupling_eV": 0.41, "valence_top_at": "Γ", "conduction_bottom_at": "zone-boundary point k = (0, 0, 0.5)", "valence_spin_splitting_meV": 0, "valence_spin_splitting_coefficient_α_eV_Å": 0, "conduction_spin_splitting_meV": 0, "conduction_spin_splitting_coefficient_α_eV_Å": 0}, "ground_state": {"method": "r²SCAN+rVV10", "program": "dft", "energy_above_hull_meV_per_atom": 0, "magnetic_order": "none"}, "notes_on_the_results": {"notes": ["Without the coupling, the valence edge at Γ has three levels within 476 meV. With it, the second pair of levels there lies 282 meV lower than the first, and the third 825 meV lower. The closest fit to one threefold level has a split-off energy of 562 meV. That doesn't count as a value, since levels so far apart may be unrelated, and fit by chance.", "Without the coupling, the conduction edge isn't a threefold level that lies clear of the other bands, so it gets no split-off energy."]}, "run_times": {"this_property": ["r²SCAN single point, 2 runs (12 atoms): 14 s (24 k-points) and 30 s (120 k-points) on 4 vCPUs (Intel Xeon).", "r²SCAN single point with band energies, 2 runs (12 atoms, 60 k-points): 13 s (bands at 120 k-points) and 14 s (bands at 33 k-points) on 16 vCPUs (Intel Xeon).", "r²SCAN+SOC single point with band energies (12 atoms, 40 k-points, with a search for the band edges over many further k-points): 55 s on 16 vCPUs (Intel Xeon).", "Together these used 25 vCPU-minutes."]}}